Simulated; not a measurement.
{"formula": "Cr3Ni2Rh6", "space_group": "P-1", "property": "orbital make-up of the electronic states", "method": {"name": "r²SCAN, with Löwdin's projections of the states", "program": "our DFT code", "known_error": "In our tests on 61 crystals, our DFT code and VASP agreed within 0.05 eV on a centre and 1 point on a share nine times in ten, but another choice of orbitals often changes a share by 10 to 60% of itself, and typically moves a centre by 0.1 eV, or by 0.3 for an early metal's d and 0.7 for a metal's p."}, "notes": ["Our DFT code projects the states on free atoms' orbitals, made orthogonal by Löwdin's method, and our own script averages over energy, so counts and shares are approximate.", "A shell's centre is the mean energy of the middle 80% of its filled states, over all its element's atoms, and its marks are the means around their 10% and 90% points. Its count includes its share of the bonds, so a formally empty shell has one too.", "Energies are from the Fermi level, and states are counted down to −12 eV, or −17 for Cr 3d. A shell may have gaps between its marks, so its centre is a mean and needn't be a level. Weight in a distant band can pull a mark far out, and the centre too.", "Densities of states are of both spins, and are converged to about 5%, except beside narrow peaks and in dips. Those at the Fermi level are averaged over about 0.1 eV, so beside a steep edge they take in its tail.", "The rest of the states lies in shells that aren't named, such as most elements' outer s, or in no orbital, as between the atoms. Most metals' empty p shells aren't projected on, so their neighbours' counts and shares take in part of that weight.", "The remaining notes are on the crystal's structure and ground state.", "r²SCAN puts the magnetic metals Cr, Fe and Co too low in energy beside many of their compounds, so one that has been made can seem unstable, most of all where that element is among its competing phases.", "r²SCAN can give a metal moments that are too large, or that the real one lacks, and can choose the wrong order."], "values": {"filled_shells": {"Cr 3d": {"electrons_per_atom": 4.9, "centre_eV": -2.21, "lower_mark_eV": -4.6, "upper_mark_eV": -0.5}, "Ni 3d": {"electrons_per_atom": 8.8, "centre_eV": -1.99, "lower_mark_eV": -3.9, "upper_mark_eV": -0.6}, "Rh 4d": {"electrons_per_atom": 8.2, "centre_eV": -3.07, "lower_mark_eV": -5.2, "upper_mark_eV": -0.7}}, "states_at_the_fermi_level_per_eV_per_atom": 1.0, "mean_states_per_eV_per_atom_in_ranges_from_the_fermi_level": {"−1.5 to 0 eV": 1.45, "−0.3 to 0 eV": 1.06, "0 to 0.3 eV": 1.07, "0 to 1.5 eV": 0.82}, "shares_at_the_fermi_level_percent": {"Rh 4d": 51, "Cr 3d": 23, "Ni 3d": 19, "the rest": 7}, "states_at_the_fermi_level_per_eV_per_atom_of_its_element": {"Cr 3d": 0.83, "Ni 3d": 1.04, "Rh 4d": 0.94}}, "structure": {"cell": {"a": 4.567, "b": 5.918, "c": 5.941, "alpha": 107.96, "beta": 104.74, "gamma": 97.83}, "sites": [["Cr", "1a", 0, 0, 0], ["Cr", "2i", 0.3661, 0.2669, 0.4614], ["Ni", "2i", 0.4543, 0.086, 0.8208], ["Rh", "2i", 0.0979, 0.8213, 0.366], ["Rh", "2i", 0.1893, 0.6426, 0.7297], ["Rh", "2i", 0.2723, 0.4529, 0.0879]], "relaxed_in": "r²SCAN", "starting_structure": "a calculated one from the Alexandria database"}, "ground_state": {"method": "r²SCAN", "program": "our DFT code", "energy_above_hull_meV_per_atom": 72, "magnetic_order": "antiferromagnetic"}, "notes_on_the_results": {"notes": ["Within 1.5 eV of the Fermi level the density of states, per eV and atom and averaged over about 0.1 eV, is highest (1.82) at −1.40 eV. Within 1.5 eV of the Fermi level it is lowest (0.53) at +1.00 eV."]}, "run_times": {"this_property": ["Our DFT code, r²SCAN single point with density of states (22 atoms, 192 k-points, 1,080-point k-mesh for the density of states, spin-polarised): 4.9 min on 16 vCPUs (AMD EPYC)."]}}